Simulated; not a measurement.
{"step": "SiCH3* + H* → CH4* + Si*", "face": "ScSi(010)", "about": "Part of a network of reactions for the thermal atomic layer deposition of ScSi on itself. The slab was cut from the crystal at rev-vdW-DF2's lattice (a = 3.975, b = 9.870, c = 3.658 Å), and is 7.6 Å thick, with its lowest 50% of atoms held and Sc and Si outermost. In rev-vdW-DF2 it had the lowest surface energy of 26 endings of 9 low-index faces that aren't polar, each in its smallest cell, at chemical potentials midway between those of the film's equilibria with its two neighbouring solids. In rev-vdW-DF2's tests of this slab with Cl, CO and an adatom, a finer k-mesh than the energies' moved an energy of adsorption by up to 0.01 eV (0.6%), a wider cell (where the site was the same) by 0.007 eV (0.3%), and more held layers by 0.02 eV (1.1%), where the percentages are of those energies' mean size. Its low work function can bring the program's warning of density in the vacuum, but 7.5 Å more vacuum moved the energies of HN(CH₃)₂, CH₃ and Br by at most 0.001 eV (0.1% of their binding).", "method": "Plane-wave PAW DFT in our DFT code. rev-vdW-DF2 made the structures and vibrations, from starts that learned potentials proposed, and r²SCAN+rVV10, optB88-vdW and RPBE are single points on those structures. optB88-vdW is close kin to rev-vdW-DF2, so their agreement shows little, and RPBE has no dispersion, so it binds large fragments too weakly. A star marks what is adsorbed. Each fragment is alone in its cell on a clean face, where a film that grows is crowded and rough. Energies are electronic, with no zero-point energy unless they say so. The slab is Sc32Si32, with its lowest 32 atoms held, in a cell of 1.16 nm² by 25 Å, with a dipole correction. Its k-mesh is 2×2 shifted for structures and 3×3 for energies, which are extrapolated from a Gaussian smearing of 0.2 eV. Each energy had a search for lower electronic states. rev-vdW-DF2's also tested for a magnet, and the other methods have spin only where it found one. Wavenumbers are with the slab held still, so by the reduced mass the stretch of a bond to one of its atoms is too low, by up to about half where that atom is much the lighter. Reactants and products are each at their lowest found, and apart, from runs that aren't among those timed here. Atoms count as bonded within 1.22 times the sum of their covalent radii plus 0.1 Å, and hollows of different stacking aren't told apart.", "search": "The learned potential PET-MAD began 108 scans and 240 guesses with the bonds half made, and refined the lowest. Another learned potential climbed from 32 copies of the lowest tops. DFT tried 3 of the lowest paths, and a lower one may exist. Moves between sites and conformers are taken to be faster than the step. One calculator jumped between all these structures, which is the likely cause of any warning on its trajectory's energy. This is a second and harder search, whose top is given in place of the first one's.", "known_errors": ["Against 15 barriers of small molecules on Ru, Rh, Ir and NiAl, derived from measurements (three are those of functionals that match molecular beams, one of them RPBE), the mean absolute error was 0.41 eV (46% of the mean size) in rev-vdW-DF2, 0.50 (55%) in r²SCAN+rVV10, 0.35 (39%) in optB88-vdW and 0.16 (18%) in RPBE. On average rev-vdW-DF2 put the 7 from the gas 0.56 eV (77%) too low, the 5 splittings on the surface 0.29 eV (31%) too low and the 3 recombinations 0.28 eV (22%) too high. In rev-vdW-DF2, 29 differences between them of over 0.2 eV (0.87 on average) were 58% off, and 86% had the right sign. So rev-vdW-DF2 missed our pass mark (0.2 eV and 25%, with differences under 50% off and 85% right in sign). RPBE met it. Trends between faces are barely tested. No measured case had a halogen, a precursor or a large ligand, or was on Mo or a silicide.", "A random 162 steps were searched again on PET-MAD alone, about three times as hard and from another seed. In rev-vdW-DF2 its top was over 0.1 eV lower (about 14% of a typical barrier) in 24, and that much higher in 11. Only 10 of the lower ones were converged saddles that lead to the products, and those were at most 0.5 eV lower.", "As a test of the program alone, VASP made r²SCAN+rVV10 single points on the same structures for 1099 steps of smaller fragments without spin. Its barriers differed from our DFT code's by a mean 0.004 eV (0.6% of their mean size), and by at most 0.03."], "outcome": "On the lowest proposed path DFT couldn't converge this step's saddle, so the barrier is only an estimate, which may be too high or too low. The top is no stationary point: DFT relaxed it with its reacting coordinates held where PET-MAD's path was highest, and with springs on any other bond within the adsorbate that was about to part. Its distances from the slab were held too, as a first relaxation slid away from that point or was otherwise unsound. ", "reaction_energy_eV": {"rev-vdW-DF2": -0.34, "r²SCAN+rVV10": -0.41, "optB88-vdW": -0.33, "RPBE": -0.58, "range": "0.25 eV, 60% of their mean size (0.08 eV without RPBE)", "signs": "agree"}, "in_rev-vdW-DF2": {"apart": {"SiCH3*": "Si to 4 Sc and 1 Si", "H*": "H to 2 Sc", "CH4*": "no bond to the slab", "Si*": "Si to 4 Sc and 1 Si"}, "at_the_top": {"bonds_to_the_slab_Å": {"C1–Sc(s)": [2.47, 2.55], "H2–Sc(s)": [2.27], "Si5–Si(s)": [2.28], "Si5–Sc(s)": [2.9, 2.92, 2.97, 3.06], "H6–Si(s)": [1.72], "H6–Sc(s)": [2.07, 2.08]}, "own_bonds_Å": {"C1–H2": 1.11, "C1–H3": 1.11, "C1–H4": 1.1}, "bader_charge_e": -1.66, "bader_charges_e": {"C1": -0.42, "H2": -0.0, "H3": -0.03, "H4": 0.01, "Si5": -0.89, "H6": -0.34}, "work_function_eV": {"clean": 2.93, "with_it": 3.5}, "d_band_centre_of_the_bonded_atoms_when_clean_eV": 1.38, "largest_move_of_a_slab_atom_Å": 0.33, "wavenumbers_cm-1": "762i 91 145 163 198 228 336 340 557 669 929 1170 1222 1369 1387 2800 2888 2979"}}, "run_times": ["a search for a fragment's poses with the learned potential PET-MAD (69 atoms): 240 s on 16 vCPUs (AMD EPYC).", "a search for a step's saddles with the learned potential PET-MAD (70 atoms): 6,841 s on 16 vCPUs (Intel Xeon).", "rev-vdW-DF2 search for a saddle and its ends in our DFT code, with the learned potential PET-MAD choosing the steps (70 atoms): 4,981 s on 16 vCPUs (Intel Xeon).", "rev-vdW-DF2 relaxation of a slab in our DFT code (64 atoms): 66 s on 16 vCPUs (Intel Xeon).", "rev-vdW-DF2 single point on a slab in our DFT code, with a search for lower electronic states, 3 runs (64 to 70 atoms): 26 to 507 s each on 16 vCPUs (AMD EPYC, Intel Xeon).", "r²SCAN+rVV10 single point on a slab in our DFT code, with a search for lower electronic states, 2 runs (64 to 70 atoms): 99 to 256 s each on 16 vCPUs (AMD EPYC, Intel Xeon).", "optB88-vdW single point on a slab in our DFT code, with a search for lower electronic states, 2 runs (64 to 70 atoms): 34 to 129 s each on 16 vCPUs (AMD EPYC, Intel Xeon).", "RPBE single point on a slab in our DFT code, with a search for lower electronic states, 2 runs (64 to 70 atoms): 47 to 48 s each on 16 vCPUs (Intel Xeon).", "searches for saddles and their ends with a learned potential, and not DFT (70 atoms): 10 s on one shared H100.", "rev-vdW-DF2 relaxation of a held top in our DFT code, with the learned potential PET-MAD choosing the steps (70 atoms): 129 s on 16 vCPUs (Intel Xeon).", "rev-vdW-DF2 force constants of an adsorbate by finite differences in our DFT code (70 atoms): 591 s on 16 vCPUs (Intel Xeon)."]}